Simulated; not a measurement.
{"formula": "Mg30NiCrO32", "space_group": "P4/mmm", "property": "effective masses", "method": {"name": "r²SCAN+U without spin–orbit coupling or phonons, as the bare bands' conductivity masses, averaged over each edge's carriers at 300 K", "program": "The DFT code and BoltzTraP2 26.3.1"}, "notes": ["A carrier's mass is the harmonic mean over directions.", "The distance to the next band is the least at one k-point, among the states within 0.1 eV of the edge.", "A density-of-states mass is that of one band with both spins which would hold as many carriers.", "The moments are held in their order, which a real crystal may have lost at 300 K. Another order, even of nearly the same energy, can halve or double a heavy mass.", "Values are capped at 50 mₑ. A heavier mass is only rough, and the interpolation's noise can make it far too light.", "The calculated cell is nearly 32 copies of a smaller one. That folds the bands, so the next band can be the same one, brought from another wavevector.", "These masses can depend strongly on the U, and with the same U two codes differed by a quarter in one of our tests. Real carriers in such a crystal may hop as small polarons, which are left out.", "The remaining notes are on the crystal's structure and ground state.", "In our tests on oxides, the gap in r²SCAN with a U missed measured ones by 0.5 eV on average, and was about as often too wide as too narrow.", "r²SCAN+U can choose the wrong magnetic order, or give one to a crystal that really has none."], "caution": "Some of these results are doubtful; see the notes after them.", "values": {"electron_mass_mₑ": "over 50", "electron_masses_by_direction_mₑ": {"in the ab plane": "over 50", "along c": "over 50"}, "electron_density_of_states_mass_mₑ": 13, "effective_density_of_conduction_states_at_300_K_per_cm3": 1.2e+21, "distance_to_the_next_conduction_band_of_its_spin_eV": 0.01, "distance_to_the_conduction_bottom_of_the_other_spin_eV": 0.7, "hole_mass_mₑ": 34, "hole_masses_by_direction_mₑ": {"in the ab plane": "over 50", "along c": 13}, "hole_density_of_states_mass_mₑ": 7.8, "effective_density_of_valence_states_at_300_K_per_cm3": 5.4e+20, "distance_to_the_next_valence_band_of_its_spin_eV": 1.75, "distance_to_the_valence_top_of_the_other_spin_eV": "over 3"}, "structure": {"cell": {"a": 8.396, "c": 8.473}, "sites": [["Mg", "1a", 0, 0, 0], ["Mg", "1c", 0.5, 0.5, 0], ["Mg", "2e", 0, 0.5, 0.5], ["Mg", "2f", 0, 0.5, 0], ["Mg", "4j", 0.2498, 0.2498, 0], ["Mg", "4k", 0.249, 0.249, 0.5], ["Mg", "8s", 0.2497, 0, 0.2504], ["Mg", "8t", 0.2507, 0.5, 0.248], ["Ni", "1b", 0, 0, 0.5], ["Cr", "1d", 0.5, 0.5, 0.5], ["O", "2g", 0, 0, 0.2493], ["O", "2h", 0.5, 0.5, 0.2346], ["O", "4i", 0, 0.5, 0.2511], ["O", "4l", 0.2494, 0, 0], ["O", "4m", 0.2513, 0, 0.5], ["O", "4n", 0.2471, 0.5, 0], ["O", "4o", 0.2498, 0.5, 0.5], ["O", "8r", 0.2499, 0.2499, 0.2507]], "relaxed_in": "r²SCAN+U (U = 2.4 eV on Ni and 1 eV on Cr)", "starting_structure": "a calculated one from the Materials Project"}, "ground_state": {"method": "r²SCAN+U", "program": "dft", "energy_above_hull_meV_per_atom": 31, "magnetic_order": "ferromagnetic", "kind_of_order_is_decided_in_this_method": false}, "notes_on_the_results": {"notes": ["Electrons: 82 mₑ in the ab plane and 52 along c, with a harmonic mean of 69. Their density-of-states mass, that of one band with both spins which would hold as many carriers as all their valleys do, is 13.1 mₑ. At the edge's own wavevector, the next band of its spin lies 0.08 eV higher. Among the states within 0.1 eV of the edge, that vertical distance falls to about 0.01 eV. The other spin's edge lies about 0.70 eV higher.", "Holes: 180 mₑ in the ab plane and 13.2 along c, with a harmonic mean of 34.4. Their density-of-states mass, that of one band with both spins which would hold as many carriers as all their valleys do, is 7.75 mₑ. At the edge's own wavevector, the next band of its spin lies 1.83 eV lower. Among the states within 0.1 eV of the edge, that vertical distance falls to about 1.75 eV. The other spin's edge lies about 3.87 eV lower.", "The gap of these bands, 0.83 eV, is well under HSE06's, 2.40, but HSE06 can overstate the gaps of such compounds, so either may be the nearer.", "The remaining notes are on the crystal's structure and ground state.", "The lowest calculated mixture of competing phases rests on the fitted energy of Ni, with which that metal's compounds are usually off by 0.1 eV for each of its atoms, and seldom by over 0.3. Alloys and other metal-rich compounds of Ni are left out in r²SCAN+U, and one of them might lower the mixture.", "The magnetic order is undecided, since the lowest states are too close to rank with confidence."], "on_the_method": {"known_error": "We have no test on magnets or on bands as narrow as its electrons' and holes', whose masses depend strongly on the functional and the U, and whose real carriers often hop as small polarons."}}, "run_times": {"this_property": ["r²SCAN+U single point with band energies, 6 runs (64 atoms, 128 k-points, spin-polarised): from 99 s (bands at 18 k-points) to 5.8 min (bands at 160 k-points) on 16 vCPUs, summing to 22 min.", "BoltzTraP2, band interpolation and Boltzmann transport (64 atoms, 3 bands, 23 irreducible k-points): 2 s on 4 vCPUs (Intel Xeon).", "Together these used 6.0 vCPU-hours."]}}